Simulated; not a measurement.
{"formula": "Sr4CuAg3", "space_group": "Pmm2", "property": "Bader charges", "method": {"name": "r²SCAN, with Bader's analysis of the density", "program": "our DFT code", "known_error": "In our tests on over 100 crystals, our DFT code's and VASP's mean charges of an element differed by 0.01 e in the median, and by about 0.3 e at most, in perchlorates, where our DFT code's match a calculation with all the electrons."}, "notes": ["Sites are numbered by element in the order of the structure's list, and are given only where an element's atoms differ by 0.05 e or more.", "A Bader charge is not an oxidation state: in a salt it's usually smaller, and in an alloy it also counts how the atoms share the space.", "Our own script averages the atoms' charges, and gives any maximum of the density on a bond between two like atoms of a non-metal or metalloid to those atoms.", "Electrons between the atoms, as in an electride, count as an atom's unless the density has a maximum there."], "values": {"mean_charges_e": {"Sr": 1.27, "Cu": -1.16, "Ag": -1.31}, "charges_of_unlike_sites_e": {"Ag1": -1.34, "Ag2": -1.29, "Ag3": -1.3}, "mean_basin_volumes_Å3": {"Sr": 23.6, "Cu": 34.6, "Ag": 39.2}}, "structure": {"cell": {"a": 4.465, "b": 4.667, "c": 11.829}, "sites": [["Sr", "1a", 0, 0, 0], ["Sr", "1b", 0, 0.5, 0.2856], ["Sr", "1c", 0.5, 0, 0.5085], ["Sr", "1d", 0.5, 0.5, 0.7832], ["Cu", "1a", 0, 0, 0.7041], ["Ag", "1b", 0, 0.5, 0.5854], ["Ag", "1c", 0.5, 0, 0.2136], ["Ag", "1d", 0.5, 0.5, 0.0736]], "relaxed_in": "r²SCAN", "starting_structure": "a calculated one from the Alexandria database"}, "ground_state": {"method": "r²SCAN", "program": "our DFT code", "energy_above_hull_meV_per_atom": 20, "magnetic_order": "none"}, "run_times": {"this_property": ["Our DFT code, r²SCAN single point with Bader charges (8 atoms, 336 k-points): 46 s on 4 vCPUs (AMD EPYC)."]}}